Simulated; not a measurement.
{"formula": "Ag3InZrTe4", "space_group": "P-43m", "property": "refractive index and optical absorption", "method": {"name": "r²SCAN+rVV10 by independent particles, moved to HSE06's gap, without excitons, local fields, phonons or spin–orbit coupling", "program": "dft", "known_error": "In our tests on 54 crystals with direct gaps over 1.2 eV, it missed the refractive index measured below the gap by 3% on average, while Abbe numbers were about a quarter too high, and absorption near the edge was often only half the measured."}, "notes": ["If p, d or f levels of Te form a band edge, spin–orbit coupling mixes them, which can brighten a weak or forbidden transition, though not one that parity forbids.", "The onsets share the error of HSE06's gap. In our tests on nine compounds of Cu with an early transition metal, HSE06 was usually too wide, by 0.3 eV on average, and in two such oxides of Ag it was within 0.25.", "The remaining notes are on the crystal's structure and ground state.", "r²SCAN+rVV10 puts Cu's and Ag's filled d levels too high, so such a compound's gap is typically 0.6 to 1.1 eV too narrow, and can close."], "caution": "Some of these results are doubtful; see the notes after them.", "structure": {"cell": {"a": 6.732}, "sites": [["Ag", "3c", 0, 0.5, 0.5], ["In", "1a", 0, 0, 0], ["Zr", "1b", 0.5, 0.5, 0.5], ["Te", "4e", 0.2652, 0.2652, 0.2652]], "relaxed_in": "r²SCAN+rVV10", "starting_structure": "a calculated one from the Open Quantum Materials Database"}, "values": {"refractive_index_at_long_wavelengths": 2.9, "electronic_permittivity": 8.42, "refractive_index_at_589_nm": 3.69, "abbe_number": null, "onset_of_direct_absorption_at_1_per_μm_eV": 1.95, "onset_above_band_gap_eV": 0.02, "onset_of_direct_absorption_at_10_per_μm_eV": 2.23, "direct_absorption_at_589_nm_per_μm": 3.9, "efficiency_of_an_ideal_solar_cell_0.5_μm_thick_by_direct_absorption_percent": 23.3}, "ground_state": {"method": "r²SCAN+rVV10", "program": "dft", "energy_above_hull_meV_per_atom": 177, "magnetic_order": "none"}, "notes_on_the_results": {"notes": ["Every transition is moved up by 0.40 eV, which makes the least direct gap 1.93 eV, as in HSE06. That is also its band gap.", "The transition across r²SCAN+rVV10's least direct gap, at X, is weak: its Kane energy 2|p|²/m is 0.24 eV, as a mean over polarisations. The first transition at that point whose mean Kane energy is 1 eV or more lies 0.55 eV higher.", "Up to 9 eV, the mean ε₂, smoothed by 0.1 eV, has 5 peaks, of which the lowest in energy and the most prominent are 7.6 at 2.6 eV, 15 at 3.2 eV, 13 at 3.8 eV and 7.8 at 6.6 eV.", "Light of 589 nm lies above the direct gap, so the index there is the real part of a complex one, which we haven't tested and which can change fast with the wavelength. The index rises by 0.1944 from 656 to 486 nm, for an Abbe number of 13.9, which doesn't count, since the crystal absorbs at or near those wavelengths.", "Sunlight (AM1.5G) offers 16.2 mA/cm² above the band gap of 1.93 eV, of which a film 500 nm thick on a mirror, with no reflection at its front, absorbs 15.5. With only the radiative loss of a perfect absorber with that gap, a film's efficiency would be 23.3%."]}, "run_times": {"this_property": ["HSE06 single point with band energies (9 atoms, 32 k-points, bands at 1 k-point): 15 s on 16 vCPUs (AMD EPYC).", "r²SCAN+rVV10 single point with independent-particle optics (9 atoms, 54 k-points, 131 bands, k·p interpolation between the k-points): 37 s on 4 vCPUs (AMD EPYC).", "r²SCAN+rVV10 single point with independent-particle optics (9 atoms, 54 k-points, 1 k-point for the optics, 24 empty bands): 26 s on 4 vCPUs (AMD EPYC).", "Together these used 8.2 vCPU-minutes."]}}